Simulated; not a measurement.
{"formula": "CaLa2Ni4Al2", "space_group": "C2/m", "property": "Bader charges", "method": {"name": "r²SCAN, with Bader's analysis of the density", "program": "our DFT code", "known_error": "In our tests on over 100 crystals, our DFT code's and VASP's mean charges of an element differed by 0.01 e in the median, and by about 0.3 e at most, in perchlorates, where our DFT code's match a calculation with all the electrons."}, "notes": ["Sites are numbered by element in the order of the structure's list, and are given only where an element's atoms differ by 0.05 e or more.", "A Bader charge is not an oxidation state: in a salt it's usually smaller, and in an alloy it also counts how the atoms share the space.", "Our own script averages the atoms' charges, and gives any maximum of the density on a bond between two like atoms of a non-metal or metalloid to those atoms.", "Electrons between the atoms, as in an electride, count as an atom's unless the density has a maximum there."], "structure": {"cell": {"a": 10.403, "b": 4.164, "c": 8.23, "beta": 98.78}, "sites": [["Ca", "2a", 0, 0, 0], ["La", "4i", 0.3806, 0, 0.6236], ["Ni", "4i", 0.0909, 0, 0.6396], ["Ni", "4i", 0.2543, 0, 0.911], ["Al", "4i", 0.3202, 0, 0.2055]], "relaxed_in": "r²SCAN", "starting_structure": "a calculated one from the Open Quantum Materials Database"}, "values": {"mean_charges_e": {"Ca": 1.36, "La": 1.17, "Ni": -1.43, "Al": 1.0}, "charges_of_unlike_sites_e": {"Ni1": -1.29, "Ni2": -1.56}, "mean_basin_volumes_Å3": {"Ca": 14.7, "La": 23.8, "Ni": 21.7, "Al": 13.6}}, "ground_state": {"method": "r²SCAN", "program": "our DFT code", "energy_above_hull_meV_per_atom": 30, "magnetic_order": "none"}, "run_times": {"this_property": ["Our DFT code, r²SCAN single point with Bader charges (9 atoms, 480 k-points): 17 s on 16 vCPUs (AMD EPYC)."]}}